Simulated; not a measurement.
{"formula": "Bi2MgO6", "space_group": "P4_2/mnm", "property": "elastic stiffness", "method": {"name": "r²SCAN, from the stresses under strains of about 1% with the atoms relaxed, at 0 K", "program": "dft", "known_error": "In our tests of r²SCAN on semiconductors and insulators without moments, the bulk modulus was typically 6% from the measured one (167 crystals), and the shear modulus 4%, mostly too high (57)."}, "notes": ["The constants are the independent ones, in Voigt's notation, with x along a and y in the plane of a and b.", "The first three moduli are a polycrystal's, as Hill's means of Reuss's and Voigt's bounds, and they give the sound speeds and the Debye temperature. The hydrostatic bulk modulus is a single crystal's, in the limit of zero pressure. The minimum conductivity is Cahill's estimate of what vibrations alone would carry in the same solid fully disordered, at high temperature, and isn't the crystal's.", "An elastically stable crystal can still have unstable vibrations.", "The values leave out spin–orbit coupling.", "The remaining notes are on the crystal's structure and ground state.", "The ground state's two gaps alone don't show whether spin–orbit coupling has inverted the bands."], "caution": "The crystal's structure or ground state is in some doubt; see the notes after the results.", "values": {"bulk_modulus_GPa": 142, "shear_modulus_GPa": 70.2, "young_modulus_GPa": 181, "poisson_ratio": 0.29, "elastically_stable": true, "elastic_constants_GPa": {"C11": 176, "C12": 119, "C13": 104, "C33": 298, "C44": 69.7, "C66": 154}, "density_g_per_cm3": 7.81, "hydrostatic_bulk_modulus_GPa": 139, "bulk_modulus_bounds_GPa": [139, 145], "shear_modulus_bounds_GPa": [60.1, 80.3], "universal_anisotropy_index": 1.7, "bulk_over_shear_modulus": 2.02, "young_moduli_along_x_y_z_GPa": [91.0, 91.0, 225], "linear_compressibilities_along_x_y_z_per_TPa": [2.93, 2.93, 1.32], "longitudinal_sound_speed_km_per_s": 5.49, "transverse_sound_speed_km_per_s": 3.0, "mean_sound_speed_km_per_s": 3.34, "debye_temperature_K": 427, "minimum_lattice_thermal_conductivity_W_per_m_K": 1.2}, "structure": {"cell": {"a": 4.843, "c": 9.762}, "sites": [["Bi", "4e", 0, 0, 0.333], ["Mg", "2a", 0, 0, 0], ["O", "4f", 0.3035, 0.3035, 0], ["O", "8j", 0.3075, 0.3075, 0.3344]], "relaxed_in": "r²SCAN", "starting_structure": "a calculated one from the Materials Project"}, "ground_state": {"method": "r²SCAN", "program": "dft", "energy_above_hull_meV_per_atom": 14, "magnetic_order": "none"}, "notes_on_the_results": {"notes": ["The remaining notes are on the crystal's structure and ground state.", "In r²SCAN, a gap as narrow as this crystal's is often half the real one, or less."]}, "run_times": {"this_property": ["r²SCAN relaxation in a fixed cell for the elastic constants, 4 runs (18 atoms, 864 k-points, 5 steps): 48 s to 2.4 min each on 16 vCPUs, summing to 6.3 min."]}}